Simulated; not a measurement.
{"series": "Permittivity and gap: rutile TiO₂ with 2 Ga for Ti and 1 O vacancy in 8 formula units, in the lowest arrangement found, as a (110) film clamped to the lattice of an electrode", "what_changes": "the electrode", "about": "These values are gathered from the members' own records, and the series may have further members that aren't given here. A pair of members is compared in the methods that have both. The methods disagree on it if two put it in opposite orders, each by more than any stated margin, and it's otherwise too close to tell if one is within that margin. Signs are counted likewise. A percentage is null where the mean size is within the margin. Agreement between methods doesn't show that they're right.", "quantities": [{"quantity": "1000 over the static permittivity normal to the film", "methods_and_checks": ["DFT in VASP at 0 K, in small ordered cells, from structures that the learned potential PET-MAD proposed. Each functional has its own relaxations. A ferroelectric cell's permittivity is that of one frozen domain. So a dopant or strain that makes it more polar can lower it here, and yet raise it at room temperature, by bringing the Curie point nearer. No such permittivity has a check against measurements. Of the checks against measurements that bear on such cells, r²SCAN+rVV10 passed 1 and missed 4, as the members' records say. It missed the check of changes with doping and alloying. A doped cell is one arrangement in one shape of cell, either of which can decide the sign of a change. Undoped rutile TiO₂ is much too soft here. Its permittivity in r²SCAN+rVV10 is about 270 along a and 440 along c, against a measured 90 and 167 at room temperature, and 115 and 251 at 4 K (Samara and Peercy). So it probably turns polar too readily with strain or dopants. In PBEsol even the stress-free crystal distorts, by its vibration at (½, ½, ¼), which the real one doesn't."], "members": [{"member": "IrO₂", "note": "As the cell repeats, its added Ga atoms form endless rows of sites under 4.7 Å apart. By formal charges, its ions' shifts give a polarisation in µC/cm² of 17.7 in r²SCAN+rVV10, 19.6 in PBEsol and 18.5 in the LDA. Since the film keeps the shear of its dopants' order, lengths in its plane differ by up to 1.6% in r²SCAN+rVV10 from those of an unsheared film on that electrode, whose permittivity could differ by tens of percent. Its own record lists a doubt.", "r²SCAN+rVV10": 12.9, "PBEsol": 12.5, "LDA": 13.8}, {"member": "MoO₂", "note": "As the cell repeats, its added Ga atoms form endless rows of sites under 4.7 Å apart. By formal charges, its ions' shifts give a polarisation in µC/cm² of 6.8 in r²SCAN+rVV10, 7.1 in PBEsol and 7 in the LDA. Since the film keeps the shear of its dopants' order, lengths in its plane differ by up to 1.6% in r²SCAN+rVV10 from those of an unsheared film on that electrode, whose permittivity could differ by tens of percent. Its own record lists a doubt.", "r²SCAN+rVV10": 26.4, "PBEsol": 27.5, "LDA": 28.4}, {"member": "RuO₂", "note": "As the cell repeats, its added Ga atoms form endless rows of sites under 4.7 Å apart. By formal charges, its ions' shifts give a polarisation in µC/cm² of 17.2 in r²SCAN+rVV10, 19.4 in PBEsol and 17.9 in the LDA. Since the film keeps the shear of its dopants' order, lengths in its plane differ by up to 1.6% in r²SCAN+rVV10 from those of an unsheared film on that electrode, whose permittivity could differ by tens of percent. Its own record lists a doubt.", "r²SCAN+rVV10": 12.3, "PBEsol": 12.3, "LDA": 13.5}, {"member": "SnO₂", "note": "As the cell repeats, its added Ga atoms form endless rows of sites under 4.7 Å apart. By formal charges, its ions' shifts give a polarisation in µC/cm² of 25.7 in r²SCAN+rVV10, 27.8 in PBEsol and 27.2 in the LDA. Since the film keeps the shear of its dopants' order, lengths in its plane differ by up to 1.6% in r²SCAN+rVV10 from those of an unsheared film on that electrode, whose permittivity could differ by tens of percent. Its own record lists a doubt.", "r²SCAN+rVV10": 29.7, "PBEsol": 28.6, "LDA": 30.9}], "agreement": {"margin": 0.4, "all methods": {"on_each_member's_sign": {"agree": 4, "disagree": 0}, "on_each_pair's_order": {"agree": 5, "disagree": 0, "too_close_to_tell": 1}}, "PBEsol against r²SCAN+rVV10": {"on_each_member's_sign": {"agree": 4, "disagree": 0}, "on_each_pair's_order": {"agree": 5, "disagree": 0, "too_close_to_tell": 1}, "mean_difference": -0.1, "mean_absolute_difference_as_percent_of_the_mean_size": 3.2, "mean_absolute_difference_in_changes_between_members_as_percent_of_their_mean_size": 10.7}, "LDA against r²SCAN+rVV10": {"on_each_member's_sign": {"agree": 4, "disagree": 0}, "on_each_pair's_order": {"agree": 5, "disagree": 0, "too_close_to_tell": 1}, "mean_difference": 1.32, "mean_absolute_difference_as_percent_of_the_mean_size": 6.5, "mean_absolute_difference_in_changes_between_members_as_percent_of_their_mean_size": 5.0}}}, {"quantity": "1000 over the mean static permittivity", "methods_and_checks": ["DFT in VASP at 0 K, in small ordered cells, from structures that the learned potential PET-MAD proposed. Each functional has its own relaxations. A ferroelectric cell's permittivity is that of one frozen domain. So a dopant or strain that makes it more polar can lower it here, and yet raise it at room temperature, by bringing the Curie point nearer. No such permittivity has a check against measurements. Of the checks against measurements that bear on such cells, r²SCAN+rVV10 passed 1 and missed 4, as the members' records say. It missed the check of changes with doping and alloying. A doped cell is one arrangement in one shape of cell, either of which can decide the sign of a change. Undoped rutile TiO₂ is much too soft here. Its permittivity in r²SCAN+rVV10 is about 270 along a and 440 along c, against a measured 90 and 167 at room temperature, and 115 and 251 at 4 K (Samara and Peercy). So it probably turns polar too readily with strain or dopants. In PBEsol even the stress-free crystal distorts, by its vibration at (½, ½, ¼), which the real one doesn't."], "members": [{"member": "IrO₂", "note": "As the cell repeats, its added Ga atoms form endless rows of sites under 4.7 Å apart. By formal charges, its ions' shifts give a polarisation in µC/cm² of 17.7 in r²SCAN+rVV10, 19.6 in PBEsol and 18.5 in the LDA. Since the film keeps the shear of its dopants' order, lengths in its plane differ by up to 1.6% in r²SCAN+rVV10 from those of an unsheared film on that electrode, whose permittivity could differ by tens of percent. Its own record lists a doubt.", "r²SCAN+rVV10": 12.6, "PBEsol": 12.7, "LDA": 13.3}, {"member": "MoO₂", "note": "As the cell repeats, its added Ga atoms form endless rows of sites under 4.7 Å apart. By formal charges, its ions' shifts give a polarisation in µC/cm² of 6.8 in r²SCAN+rVV10, 7.1 in PBEsol and 7 in the LDA. Since the film keeps the shear of its dopants' order, lengths in its plane differ by up to 1.6% in r²SCAN+rVV10 from those of an unsheared film on that electrode, whose permittivity could differ by tens of percent. Its own record lists a doubt.", "r²SCAN+rVV10": 14.1, "PBEsol": 21.5, "LDA": 20.6}, {"member": "RuO₂", "note": "As the cell repeats, its added Ga atoms form endless rows of sites under 4.7 Å apart. By formal charges, its ions' shifts give a polarisation in µC/cm² of 17.2 in r²SCAN+rVV10, 19.4 in PBEsol and 17.9 in the LDA. Since the film keeps the shear of its dopants' order, lengths in its plane differ by up to 1.6% in r²SCAN+rVV10 from those of an unsheared film on that electrode, whose permittivity could differ by tens of percent. Its own record lists a doubt.", "r²SCAN+rVV10": 13.2, "PBEsol": 13.6, "LDA": 14.0}, {"member": "SnO₂", "note": "As the cell repeats, its added Ga atoms form endless rows of sites under 4.7 Å apart. By formal charges, its ions' shifts give a polarisation in µC/cm² of 25.7 in r²SCAN+rVV10, 27.8 in PBEsol and 27.2 in the LDA. Since the film keeps the shear of its dopants' order, lengths in its plane differ by up to 1.6% in r²SCAN+rVV10 from those of an unsheared film on that electrode, whose permittivity could differ by tens of percent. Its own record lists a doubt.", "r²SCAN+rVV10": 26.3, "PBEsol": 26.2, "LDA": 22.8}], "agreement": {"margin": 0.4, "all methods": {"on_each_member's_sign": {"agree": 4, "disagree": 0}, "on_each_pair's_order": {"agree": 6, "disagree": 0}}, "PBEsol against r²SCAN+rVV10": {"on_each_member's_sign": {"agree": 4, "disagree": 0}, "on_each_pair's_order": {"agree": 6, "disagree": 0}, "mean_difference": 1.95, "mean_absolute_difference_as_percent_of_the_mean_size": 12.1, "mean_absolute_difference_in_changes_between_members_as_percent_of_their_mean_size": 54.3}, "LDA against r²SCAN+rVV10": {"on_each_member's_sign": {"agree": 4, "disagree": 0}, "on_each_pair's_order": {"agree": 6, "disagree": 0}, "mean_difference": 1.13, "mean_absolute_difference_as_percent_of_the_mean_size": 17.4, "mean_absolute_difference_in_changes_between_members_as_percent_of_their_mean_size": 71.7}}}, {"quantity": "the permittivity between fields of ±1 MV/cm normal to the film", "methods_and_checks": ["DFT in VASP at 0 K, in small ordered cells, from structures that the learned potential PET-MAD proposed. Each functional has its own relaxations. Of the checks against measurements that bear on such cells, r²SCAN+rVV10 passed none and missed 1, as the members' records say. A doped cell is one arrangement in one shape of cell, either of which can decide the sign of a change."], "members": [{"member": "IrO₂", "note": "As the cell repeats, its added Ga atoms form endless rows of sites under 4.7 Å apart. Since the film keeps the shear of its dopants' order, lengths in its plane differ by up to 1.6% in r²SCAN+rVV10 from those of an unsheared film on that electrode, whose permittivity could differ by tens of percent. Its own record lists a doubt.", "r²SCAN+rVV10": 84.5, "PBEsol": 88.3, "LDA": 78.4}, {"member": "MoO₂", "note": "As the cell repeats, its added Ga atoms form endless rows of sites under 4.7 Å apart. Since the film keeps the shear of its dopants' order, lengths in its plane differ by up to 1.6% in r²SCAN+rVV10 from those of an unsheared film on that electrode, whose permittivity could differ by tens of percent. Its own record lists a doubt.", "r²SCAN+rVV10": 37.4, "PBEsol": 36.7, "LDA": 35.2}, {"member": "RuO₂", "note": "As the cell repeats, its added Ga atoms form endless rows of sites under 4.7 Å apart. Since the film keeps the shear of its dopants' order, lengths in its plane differ by up to 1.6% in r²SCAN+rVV10 from those of an unsheared film on that electrode, whose permittivity could differ by tens of percent. Its own record lists a doubt.", "r²SCAN+rVV10": 94.4, "PBEsol": 90.4, "LDA": 82.4}, {"member": "SnO₂", "note": "As the cell repeats, its added Ga atoms form endless rows of sites under 4.7 Å apart. Since the film keeps the shear of its dopants' order, lengths in its plane differ by up to 1.6% in r²SCAN+rVV10 from those of an unsheared film on that electrode, whose permittivity could differ by tens of percent. Its own record lists a doubt.", "r²SCAN+rVV10": 33.5, "PBEsol": 34.7, "LDA": 32.3}], "agreement": {"margin": 2.5, "all methods": {"on_each_member's_sign": {"agree": 4, "disagree": 0}, "on_each_pair's_order": {"agree": 4, "disagree": 0, "too_close_to_tell": 2}}, "PBEsol against r²SCAN+rVV10": {"on_each_member's_sign": {"agree": 4, "disagree": 0}, "on_each_pair's_order": {"agree": 4, "disagree": 0, "too_close_to_tell": 2}, "mean_difference": 0.075, "mean_absolute_difference_as_percent_of_the_mean_size": 3.9, "mean_absolute_difference_in_changes_between_members_as_percent_of_their_mean_size": 11.0}, "LDA against r²SCAN+rVV10": {"on_each_member's_sign": {"agree": 4, "disagree": 0}, "on_each_pair's_order": {"agree": 6, "disagree": 0}, "mean_difference": -5.37, "mean_absolute_difference_as_percent_of_the_mean_size": 8.6, "mean_absolute_difference_in_changes_between_members_as_percent_of_their_mean_size": 15.8}}}, {"quantity": "the gap, in eV", "methods_and_checks": ["DFT in VASP at 0 K, in small ordered cells, from structures that the learned potential PET-MAD proposed. Each functional has its own relaxations, but for the hybrids and any G₀W₀, which are on the r²SCAN+rVV10 structures. Of the checks against measurements that bear on such cells, HSE06 passed 1 and missed none, as the members' records say. A doped cell is one arrangement in one shape of cell, either of which can decide the sign of a change."], "members": [{"member": "IrO₂", "note": "As the cell repeats, its added Ga atoms form endless rows of sites under 4.7 Å apart. Since the film keeps the shear of its dopants' order, lengths in its plane differ by up to 1.6% in r²SCAN+rVV10 from those of an unsheared film on that electrode, whose permittivity could differ by tens of percent. Its own record lists a doubt.", "r²SCAN+rVV10": 2.41, "PBEsol": 2.03, "LDA": 1.99, "HSE06": 3.63, "dielectric-dependent hybrid": 3.46}, {"member": "MoO₂", "note": "As the cell repeats, its added Ga atoms form endless rows of sites under 4.7 Å apart. Since the film keeps the shear of its dopants' order, lengths in its plane differ by up to 1.6% in r²SCAN+rVV10 from those of an unsheared film on that electrode, whose permittivity could differ by tens of percent. Its own record lists a doubt.", "r²SCAN+rVV10": 2.69, "PBEsol": 2.33, "LDA": 2.25, "HSE06": 3.9, "dielectric-dependent hybrid": 3.9}, {"member": "RuO₂", "note": "As the cell repeats, its added Ga atoms form endless rows of sites under 4.7 Å apart. Since the film keeps the shear of its dopants' order, lengths in its plane differ by up to 1.6% in r²SCAN+rVV10 from those of an unsheared film on that electrode, whose permittivity could differ by tens of percent. Its own record lists a doubt.", "r²SCAN+rVV10": 2.38, "PBEsol": 2.01, "LDA": 1.96, "HSE06": 3.62, "dielectric-dependent hybrid": 3.45}, {"member": "SnO₂", "note": "As the cell repeats, its added Ga atoms form endless rows of sites under 4.7 Å apart. Since the film keeps the shear of its dopants' order, lengths in its plane differ by up to 1.6% in r²SCAN+rVV10 from those of an unsheared film on that electrode, whose permittivity could differ by tens of percent. Its own record lists a doubt.", "r²SCAN+rVV10": 2.65, "PBEsol": 2.27, "LDA": 2.26, "HSE06": 3.93, "dielectric-dependent hybrid": 3.86}], "agreement": {"margin": 0.02, "all methods": {"on_each_member's_sign": {"agree": 4, "disagree": 0}, "on_each_pair's_order": {"agree": 4, "disagree": 1, "too_close_to_tell": 1}}, "PBEsol against r²SCAN+rVV10": {"on_each_member's_sign": {"agree": 4, "disagree": 0}, "on_each_pair's_order": {"agree": 5, "disagree": 0, "too_close_to_tell": 1}, "mean_difference": -0.373, "mean_absolute_difference_as_percent_of_the_mean_size": 14.7, "mean_absolute_difference_in_changes_between_members_as_percent_of_their_mean_size": 6.0}, "LDA against r²SCAN+rVV10": {"on_each_member's_sign": {"agree": 4, "disagree": 0}, "on_each_pair's_order": {"agree": 5, "disagree": 0, "too_close_to_tell": 1}, "mean_difference": -0.418, "mean_absolute_difference_as_percent_of_the_mean_size": 16.5, "mean_absolute_difference_in_changes_between_members_as_percent_of_their_mean_size": 12.8}, "HSE06 against r²SCAN+rVV10": {"on_each_member's_sign": {"agree": 4, "disagree": 0}, "on_each_pair's_order": {"agree": 4, "disagree": 1, "too_close_to_tell": 1}, "mean_difference": 1.24, "mean_absolute_difference_as_percent_of_the_mean_size": 48.9, "mean_absolute_difference_in_changes_between_members_as_percent_of_their_mean_size": 19.7}, "dielectric-dependent hybrid against r²SCAN+rVV10": {"on_each_member's_sign": {"agree": 4, "disagree": 0}, "on_each_pair's_order": {"agree": 5, "disagree": 0, "too_close_to_tell": 1}, "mean_difference": 1.14, "mean_absolute_difference_as_percent_of_the_mean_size": 44.8, "mean_absolute_difference_in_changes_between_members_as_percent_of_their_mean_size": 53.0}}}]}